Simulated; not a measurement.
{"formula": "CuCrSe2", "space_group": "R3m", "property": "electric field gradients and quadrupole couplings", "method": {"name": "r²SCAN", "program": "dft", "known_error": "In our tests on 74 crystals, none a known magnet or with a U, 83 quadrupole couplings lay typically 10% from the measured ones, but small ones can be far off, and in four salts with nearly degenerate d orbitals Fe's Mössbauer splittings were mostly 1.6 to 3 times too large."}, "notes": ["The gradients are for atoms at rest. Vzz is the tensor's principal value of largest size. A coupling is the size of eQVzz/h, for the isotope's tabulated quadrupole moment Q (Stone, IAEA, INDC(NDS)-0833, 2021). A site's number counts its element's sites in the structure's order.", "The gradients are those of the magnetic state, whose order, uneven filling of the orbitals or slight distortion can give a site a gradient or an asymmetry that the structure's symmetry forbids. Where it makes a site's atoms differ, the largest is given. An NQR line leaves out the hyperfine field of that order, which would split it.", "The remaining notes are on the crystal's structure and ground state.", "r²SCAN can choose the wrong magnetic order, or give one to a crystal that really has none."], "caution": "The crystal's structure or ground state is in some doubt; see the notes after the results.", "structure": {"cell": {"a": 3.725, "c": 19.067}, "sites": [["Cu", "3a", 0, 0, 0], ["Cr", "3a", 0, 0, 0.1434], ["Se", "3a", 0, 0, 0.397], ["Se", "3a", 0, 0, 0.8783]], "relaxed_in": "r²SCAN", "starting_structure": "a measured one from the Crystallography Open Database"}, "values": {"sites": {"Cu": {"Vzz_1e21_V_per_m2": -3.4, "asymmetry": 0.0, "Vzz_axis": "along c (towards a neighbouring Se)", "isotope": "63Cu", "quadrupole_coupling_size_MHz": 18.1, "highest_NQR_line_MHz": 9.05}, "Cr": {"Vzz_1e21_V_per_m2": -0.024, "asymmetry": 0.0, "isotope": "53Cr", "quadrupole_coupling_size_MHz": 0.087, "highest_NQR_line_MHz": 0.043}, "Se1": {"Vzz_1e21_V_per_m2": -3.03, "asymmetry": 0.0}, "Se2": {"Vzz_1e21_V_per_m2": 1.52, "asymmetry": 0.0}}}, "ground_state": {"method": "r²SCAN", "program": "dft", "energy_above_hull_meV_per_atom": 37, "magnetic_order": "antiferromagnetic"}, "notes_on_the_results": {"notes": ["By Löwdin's projections, Cu's d orbitals hold 9.80 electrons, and dxy + dx²−y² − (dxz + dyz)/2 − dz² is +0.04, with z along the axis of Vzz. These counts move charge from anions to cations, so they compare only between sites with like neighbours, and to about 0.03 electron. A positive imbalance makes Vzz more positive, but uneven p orbitals, which aren't counted, often outweigh it.", "The remaining notes are on the crystal's structure and ground state.", "Learned potentials relaxed some other structures of this formula and put them higher, and DFT didn't calculate them, so one may still be lower.", "Without a U, the gap in r²SCAN of a compound with moments on an open d shell can be several times too narrow."]}, "run_times": {"this_property": ["r²SCAN single point with electric field gradients (8 atoms, 1,568 k-points, spin-polarised): 22 s on 16 vCPUs (AMD EPYC).", "r²SCAN single point (8 atoms, 1,568 k-points, spin-polarised): 34 s on 16 vCPUs (AMD EPYC).", "Together these used 15 vCPU-minutes."]}}